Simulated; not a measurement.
{"material": "amorphous B₆₃H₃₀N₇ at 1.746 g/cm³", "family": "covalent amorphous films", "design": {"base": "B", "second": "H", "second_percent": 30, "third": "N", "third_percent": 7, "fourth": null, "fourth_percent": 0, "packing": 79}, "nominal_atomic_percent": {"B": 63.0, "H": 30.0, "N": 7.0}, "method": "One cell of this glass, which learned potentials quenched from the melt and DFT then relaxed. One cell's values scatter about the glass's. Springs hindered gas molecules from forming while it was hot, and where there is Si they also hinder any O from bonding to C or H. The density is an input. So fast a quench leaves far more dangling bonds than a real film has, and the composition may really crystallise or unmix. VASP then calculated the cells in r²SCAN+rVV10 at one k-point, without spin. A cell counts as relaxed if no force is over 0.15 eV/Å. A learned potential proposes how the ions follow a strain or a field, and directions in which it slides are pinned. That can leave one cell's modulus a fifth too high. The moduli are Voigt's averages, an upper bound. Neighbours are counted within 0.4 Å of the sum of their covalent radii but not across four-membered rings, and their means are over the atoms other than hydrogen. The mean bond length averages each kind of bond's median, and leaves out bonds to hydrogen. The formation energy is from the elements' crystals and molecules, whose runs had their own cutoff and k-meshes, with no correction. The electrons' responses are plain r²SCAN's. The spectrum is of independent electrons on a finer mesh, with the empty bands raised by HSE06's shift. The index is at 633 nm, from ε∞ in a finite field, with that spectrum's dispersion. A defect's absorption can pull a cell's index below √ε∞.", "check_against_measurements": {"summary": "Against measurements on deposited films, at their measured densities, this method's mean error, and its root-mean-square error in a change, were: Young's modulus 15% high and 31% (9 cases, and 4 with no value); index 31% high and 76% (10 cases, and 7 with no value); dielectric constant κ 4% low and 23% (13 cases, and 1 with no value). Over amorphous materials of all sorts, they were 1% high and 2% for 50 bond lengths, and 1% high and 13% for 53 coordination numbers. The index did no better than predicting no change. No formation energy or thermal conductivity was compared.", "properties": {"Young's modulus": {"bar": "missed, with an error in a change of 31%, against a bar of 22% and 143% for predicting no change", "least_change_taken_as_resolved": "37%"}, "dielectric constant κ": {"bar": "missed, with an error in a change of 23%, against a bar of 15% and 40% for predicting no change", "least_change_taken_as_resolved": "27%"}, "mean bond length": {"bar": "missed, with an error in a change of 2.7% among films, against a bar of 2% and 22% for predicting no change", "least_change_taken_as_resolved": "4%"}, "mean coordination number": {"bar": "missed, with an error in a change of 13% (15% among films), against a bar of 10% and 69% for predicting no change", "least_change_taken_as_resolved": "17%"}}, "failed": {"refractive index": "an error in a change of 76%, against a bar of 3.5% and 18% for predicting no change"}}, "atoms_in_the_cell": {"B": 79, "H": 38, "N": 9}, "density_g_per_cm3": 1.746, "youngs_modulus_gpa": 136.076, "mean_coordination": 5.5, "mean_bond_length_angstrom": 1.747, "formation_energy_ev_per_atom": -0.066, "pressure_gpa": 0.42, "static_dielectric_constant": 6.66, "refractive_index": 2.534, "bulk_modulus_gpa": 73.663, "shear_modulus_gpa": 57.073, "electronic_dielectric_constant": 5.411, "hse06_gap_between_levels_at_gamma_ev": 1.955, "failures": [], "structure_from_the_learned_potential": {"cubic_cell_side_angstrom": 9.894, "positions_angstrom": {"B": [[8.94, 4.406, 0.34], [7.406, 6.327, 9.261], [4.808, 7.624, 8.786], [8.309, 6.334, 7.556], [0.901, 6.247, 3.43], [0.741, 0.897, 1.031], [0.99, 6.127, 8.535], [1.667, 3.449, 9.608], [1.509, 6.564, 1.113], [5.776, 6.642, 6.153], [2.241, 5.623, 5.922], [6.705, 1.281, 4.594], [7.191, 0.168, 5.873], [7.435, 4.967, 8.042], [5.727, 9.759, 4.87], [4.395, 3.219, 5.08], [4.577, 5.891, 8.729], [1.347, 9.329, 4.991], [8.962, 2.142, 8.872], [8.427, 3.736, 8.7], [5.722, 6.616, 9.866], [2.04, 3.43, 1.434], [7.762, 7.955, 7.945], [8.307, 8.772, 5.979], [0.465, 4.384, 1.446], [5.116, 7.201, 4.676], [6.487, 7.985, 9.118], [8.733, 6.42, 1.852], [6.081, 2.835, 5.336], [6.063, 5.124, 9.067], [2.36, 5.605, 4.169], [8.962, 3.217, 1.825], [9.873, 8.576, 2.272], [4.098, 0.242, 5.893], [7.353, 1.862, 6.121], [3.319, 1.88, 5.357], [4.883, 0.903, 7.598], [9.861, 1.672, 2.361], [0.742, 3.172, 2.618], [0.047, 8.305, 5.457], [2.54, 8.637, 3.932], [0.622, 1.886, 9.417], [0.863, 8.119, 3.675], [9.141, 9.144, 8.531], [3.298, 1.513, 7.026], [4.395, 2.613, 7.819], [2.955, 8.795, 5.616], [7.205, 5.582, 6.398], [9.831, 0.887, 8.064], [1.681, 4.578, 8.33], [9.687, 8.141, 7.288], [9.017, 1.611, 0.797], [7.383, 7.295, 6.405], [6.675, 0.826, 7.375], [5.664, 9.536, 6.606], [2.095, 1.91, 0.439], [5.969, 8.27, 3.702], [4.883, 1.528, 4.501], [5.583, 5.189, 7.264], [9.768, 6.822, 4.645], [0.865, 9.25, 8.116], [5.056, 3.714, 6.623], [2.85, 7.208, 6.461], [6.06, 2.427, 7.248], [1.507, 8.563, 6.619], [0.861, 8.481, 9.6], [8.343, 7.595, 4.833], [0.825, 6.703, 6.236], [3.403, 7.186, 4.687], [0.79, 5.444, 4.973], [1.69, 1.828, 2.131], [5.859, 8.052, 7.338], [7.669, 7.995, 3.28], [7.938, 2.913, 0.292], [3.416, 3.218, 6.545], [5.474, 9.182, 2.532], [4.425, 6.824, 7.291], [2.426, 7.071, 3.246], [0.139, 3.633, 8.934]], "H": [[6.691, 2.904, 8.12], [8.837, 9.016, 9.679], [5.915, 4.173, 9.746], [7.263, 1.434, 3.56], [4.285, 2.954, 8.942], [9.286, 6.402, 9.871], [4.719, 1.0, 1.626], [2.88, 4.73, 3.6], [4.593, 1.583, 3.353], [8.375, 2.449, 6.202], [1.475, 3.787, 6.424], [0.036, 1.25, 6.935], [2.349, 1.832, 4.704], [3.462, 7.343, 1.309], [3.974, 8.39, 9.158], [6.806, 2.684, 0.538], [2.367, 1.087, 7.6], [5.298, 9.708, 0.546], [8.134, 3.493, 2.636], [8.069, 5.821, 2.667], [4.272, 3.947, 4.172], [3.077, 9.372, 3.17], [6.717, 8.901, 9.827], [8.255, 0.688, 0.844], [3.05, 3.958, 1.757], [7.179, 0.588, 8.408], [0.204, 4.445, 5.22], [7.603, 4.935, 5.502], [4.706, 0.415, 8.669], [1.799, 9.098, 1.473], [5.59, 6.612, 1.157], [0.808, 3.521, 3.729], [6.672, 3.664, 4.723], [9.38, 1.036, 3.243], [2.439, 1.314, 2.867], [3.086, 1.371, 0.085], [3.61, 5.307, 9.112], [1.055, 0.564, 4.859]], "N": [[5.142, 0.088, 1.51], [0.438, 5.885, 1.992], [2.665, 6.939, 1.783], [8.574, 7.999, 2.147], [9.856, 6.603, 7.482], [8.478, 5.937, 0.403], [1.128, 7.016, 9.663], [2.279, 4.287, 6.823], [0.847, 9.208, 1.094]]}}, "structure_relaxed_by_dft": {"cubic_cell_side_angstrom": 9.894, "positions_angstrom": {"B": [[8.873, 4.535, 0.379], [7.205, 6.353, 9.388], [4.53, 7.535, 8.905], [8.234, 6.393, 7.61], [0.792, 6.22, 3.444], [0.794, 0.796, 0.961], [0.686, 6.045, 8.651], [1.574, 3.115, 9.388], [1.427, 6.536, 1.135], [5.746, 6.683, 6.269], [2.198, 5.702, 5.942], [6.797, 1.321, 4.663], [7.231, 0.233, 5.979], [7.397, 5.004, 8.121], [5.786, 9.824, 4.963], [4.474, 3.265, 5.019], [4.472, 5.816, 8.69], [1.429, 9.353, 4.975], [9.485, 2.507, 8.831], [8.625, 3.928, 8.66], [5.428, 6.506, 0.082], [1.992, 3.359, 1.277], [7.438, 7.856, 8.204], [8.46, 8.897, 6.172], [0.407, 4.417, 1.357], [5.089, 7.077, 4.754], [6.2, 7.931, 9.292], [8.663, 6.441, 1.937], [6.18, 2.908, 5.3], [5.972, 5.068, 9.09], [2.247, 5.574, 4.131], [8.944, 3.168, 1.74], [9.889, 8.601, 2.311], [4.128, 0.248, 5.893], [7.362, 1.93, 6.2], [3.403, 1.903, 5.272], [4.855, 0.915, 7.665], [9.849, 1.624, 2.221], [0.711, 3.147, 2.498], [0.122, 8.302, 5.423], [2.561, 8.603, 3.916], [0.805, 1.449, 9.269], [0.843, 8.133, 3.706], [8.983, 9.447, 7.795], [3.364, 1.541, 6.96], [4.437, 2.639, 7.748], [2.986, 8.829, 5.655], [7.175, 5.686, 6.459], [9.888, 1.005, 7.806], [2.135, 4.326, 8.336], [0.013, 8.156, 7.24], [9.141, 1.553, 0.589], [7.367, 7.374, 6.552], [6.63, 0.922, 7.437], [5.672, 9.582, 6.703], [2.189, 1.808, 0.392], [6.383, 8.109, 4.253], [4.979, 1.601, 4.455], [5.518, 5.207, 7.271], [9.656, 6.874, 4.638], [0.836, 9.331, 8.191], [5.086, 3.741, 6.574], [2.937, 7.186, 6.41], [6.131, 2.554, 7.287], [1.547, 8.671, 6.6], [0.962, 8.438, 9.592], [8.182, 7.702, 4.957], [0.679, 6.681, 6.191], [3.397, 7.046, 4.607], [0.723, 5.419, 4.974], [1.691, 1.801, 2.084], [5.761, 8.083, 7.458], [7.599, 8.11, 3.18], [8.168, 2.954, 0.104], [3.463, 3.223, 6.446], [5.99, 9.218, 3.158], [4.38, 6.857, 7.311], [2.369, 7.057, 3.244], [0.353, 4.367, 9.144]], "H": [[6.719, 3.076, 8.144], [8.145, 8.898, 8.695], [5.887, 4.111, 9.781], [7.417, 1.41, 3.654], [4.287, 2.983, 8.872], [9.082, 6.526, 0.069], [4.893, 0.68, 2.026], [2.724, 4.64, 3.609], [4.764, 1.663, 3.291], [8.415, 2.461, 6.296], [1.46, 3.803, 6.478], [0.362, 1.388, 6.736], [2.452, 1.828, 4.592], [3.384, 7.302, 1.302], [3.655, 8.253, 9.284], [7.03, 2.634, 0.153], [2.402, 1.151, 7.497], [5.607, 9.31, 1.116], [8.094, 3.395, 2.548], [8.009, 5.857, 2.763], [4.361, 3.989, 4.094], [3.113, 9.3, 3.125], [6.456, 8.903, 0.027], [8.332, 0.677, 0.461], [2.985, 3.981, 1.502], [7.135, 0.735, 8.488], [0.146, 4.408, 5.225], [7.618, 5.038, 5.582], [4.628, 0.423, 8.732], [1.809, 8.997, 1.49], [5.258, 6.423, 1.259], [0.792, 3.534, 3.6], [6.774, 3.702, 4.644], [9.374, 0.939, 3.083], [2.434, 1.304, 2.844], [3.262, 1.37, 0.131], [3.224, 5.101, 8.877], [1.135, 0.584, 4.798]], "N": [[5.429, 9.715, 2.03], [0.35, 5.906, 2.012], [2.589, 6.907, 1.784], [8.546, 8.042, 2.143], [9.775, 6.638, 7.522], [8.318, 6.004, 0.507], [1.086, 6.974, 9.661], [2.306, 4.294, 6.799], [0.863, 9.126, 1.096]]}}, "run_times": ["melt and quenches on learned NEPs in LAMMPS, and an anneal on PET-MAD-S 1.6, 6 runs (126 to 130 atoms): 8,192 to 8,507 s each on 4 vCPUs (AMD EPYC).", "r²SCAN+rVV10 relaxation in VASP, 6 runs (126 to 130 atoms): 447 to 1,409 s each on 16 vCPUs (AMD EPYC, Intel Xeon).", "r²SCAN response to a field in VASP, 4 runs (126 to 130 atoms): 470 to 2,023 s each on 16 vCPUs (AMD EPYC, Intel Xeon).", "r²SCAN response to a field in VASP (again, by damped steps, as the Born charges had missed their sum rule) (126 atoms): 1,553 s on 16 vCPUs (Intel Xeon).", "r²SCAN+rVV10 force constants in VASP, 4 runs (126 to 130 atoms): 646 to 1,142 s each on 16 vCPUs (AMD EPYC).", "r²SCAN+rVV10 elastic constants in VASP, 5 runs (126 to 130 atoms): 788 to 1,677 s each on 16 vCPUs (AMD EPYC, Intel Xeon).", "HSE06 levels in VASP, 4 runs (126 to 130 atoms): 81 to 158 s each on 16 vCPUs (AMD EPYC).", "r²SCAN optical spectrum in VASP, 4 runs (126 to 130 atoms): 229 to 613 s each on 16 vCPUs (AMD EPYC, Intel Xeon).", "r²SCAN+rVV10 elastic constants in VASP, with no result: 1,507 s on 16 vCPUs (AMD EPYC)."]}